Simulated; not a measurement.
{"title": "CH₃Cl breaking its C–Cl bond, on bare α-Al₂O₃(1-102)", "sort": "an etchant's dissociation", "process": "chemical etching, by neutral molecules or atoms in a vacuum, with no ions, light or solvent", "equation": "the surface + CH₃Cl(g) → CH₃ (on 1 O) + Cl (on 1 Al)", "notation": "A star marks an atom that is bound to the rest of the solid, a dot a dangling bond, and (g) one molecule or atom in the gas.", "surface": "bare α-Al₂O₃(1-102).", "molecules": ["CH₃Cl, chloromethane"], "series": [{"series": "A molecule breaks one of its bonds on a bare surface (the surface: bare α-Al₂O₃(1-102))", "what_changes": "the etchant", "here": "CH₃Cl"}, {"series": "A molecule breaks one of its bonds on a bare surface (the etchant: CH₃Cl)", "what_changes": "the surface and its site", "here": "bare α-Al₂O₃(1-102)"}], "method": {"slab": "The slab was cut from the bulk crystal, with 3 layers of five planes, of which the lowest is held. Its back is bare and relaxed. For this record DFT relaxed all but the 50 held atoms of the slab's 150 (Al₆₀O₉₀), in a periodic cell of 10.80 by 11.29 Å at 87° (1.22 nm²) that is 25 Å high. The cell's sides and the held atoms' places were set beforehand, with our DFT code, another plane-wave PAW code.", "dft": "Plane-wave PAW DFT in VASP 6.6.1, with a cutoff of 500 eV, the Γ point alone, Gaussian smearing of 0.01 eV and a dipole correction. Each gas is one molecule in a box, at the same cutoff. The PAW datasets are VASP's Al, C_GW_new, Cl_h, H_GW and O_GW_new, whose projectors are applied in real space on slabs. Structures were converged on r²SCAN+rVV10's own forces, to 0.03 eV/Å unless a doubt says otherwise, by our optimiser, in which a learned potential only chooses the next point. Each energy is then a single point from a fresh start, with its total moment held at a whole number. Where a closed shell on a slab had orbitals that polarise easily, or a narrow gap, a start with opposed moments was tried too, and a triplet if that won, if the gap was narrow or, in r²SCAN+rVV10, if one atom had filled and empty levels close together. A molecule with a small gap was tried at other total moments. Other methods began from r²SCAN+rVV10's moments, and on a slab kept an open shell's total. The lowest state is given, and that search can miss a lower one. The values in HSE06-D3(BJ), rev-vdW-DF2 and RPBE are such single points on r²SCAN+rVV10's structures, and not those methods' own minima or saddles. RPBE has no dispersion term, so can put a state that dispersion binds, as it does a large adsorbed molecule, far too high. Short launches in RPBE start each run, seed its spins, and print the charges of r²SCAN+rVV10's orbitals, which they then hold still. Their energies and forces, of which VASP can warn, aren't used. HSE06's exact exchange is on VASP's coarser grid (PRECFOCK = Fast), which by an estimate puts about 1% of such cases off by 0.02 to 0.05 eV, or over 10% of a small value.", "search": "Paths were searched with the potential PET-MAD (PET-MAD-S 1.6, learned from r²SCAN without spin), with D3(BJ) added. From 3 choices of reacting atoms it relaxed 97 poses with the bonds half made, tried to climb from 3 of them to saddles, and drove the bonds from 10 other starts, and found 11 paths, repeats included. 3 of the lowest paths were then tried in DFT. The record gives one that runs downhill from the gas if there is one, and otherwise the lowest, preferring those without side reactions. Each saddle has a negative curvature in DFT, and was followed down on both sides. A lower path, or another reaction altogether, may exist. Any barrier between the gas and the path's start wasn't searched for in DFT. Beside those counts, a second search from 23 new starts, with another learned potential, offered DFT no further path. The lowest product was sought from poses of the whole gas, and then by 195 relaxations in another learned potential, with the fragments set down at random sites or as in like cases' products. DFT relaxed 4 of the forms that those searches gave. The times that are listed leave out those searches' runs on the potentials.", "zero_point_terms": "They are harmonic, from the vibrations of 15 atoms at and around the reacting bonds, with all the others held. DFT's are from central differences of 0.03 Å, which soften the turning of an X–H, so that a free H₂'s or HF's reads up to about 200i cm⁻¹. "}, "known_errors": ["This sort of step hasn't been checked against measurements. Where 17 saddles from the same search were set against experiments, mostly for small molecules on silicon and metals, r²SCAN+rVV10's energy from the gas was off by 0.38 eV on average (70% of their mean size), and too low in 16. These checks, and any counts of repeated searches, are from calculations in our DFT code, another code. The quickest 26 of 28 steps that were searched afresh in both codes had the same sort of outcome, though in one a search found only a part of the path. Their r²SCAN+rVV10 barriers and other energies differed by a mean 0.018 eV (under 2%), and by at most 0.05 eV but for two reaction energies (0.13 and 0.28 eV), whose searches probably found different products. The other 2 weren't compared.", "In a random 44 steps with a whole barrier, a harder search from another seed moved that by a mean 0.04 eV (3%), and lowered no highest saddle by over 0.05 eV, but in two it found only a barrier 0.3 or 0.5 eV (5 or 48%) higher. Of eight with a partial or stray path, it lowered one by 1.05 eV (75% of those barriers' mean). Of 11 with no barrier, it gave a saddle in one. ", "Energies are electronic ones, extrapolated to no smearing, with no zero-point, thermal or entropy terms and no spin–orbit coupling. They hold for this slab and coverage, and the slab's size wasn't varied for this case.", "The usual search tries only some starts, at nearby pairs of sites, so for a dissociation it can miss a much easier route, such as an attack from another side or by a farther atom."], "reacting_bonds": {"mechanism_searched": "One C–Cl bond parts. The halves were drawn towards open atoms of the surface, but are free to end anywhere, or to part further.", "site_and_mechanism": "with Cl drawn to Al and C to O", "bonds_to_break": ["Cl155–C151"], "pairs_that_the_search_drew_together": ["Al131–Cl155", "O147–C151"]}, "outcome": "One saddle was found on the path. The lowest product found with no other bond of the gas parted is another form of CH₃ (on 1 O) + Cl (on 1 Al).", "values": [{"quantity": "barrier", "definition": "The energy of the saddle less that of the path's start.", "eV": {"r²SCAN+rVV10": 1.56, "HSE06-D3(BJ)": 1.75, "rev-vdW-DF2": 1.47, "RPBE": 1.62}, "agreement": "The slab's 3 methods with dispersion span 0.28 eV, or 18% of r²SCAN+rVV10's value.", "zero_point_term_to_add_eV": {"r²SCAN+rVV10": -0.03}}, {"quantity": "saddle's energy from the gas", "definition": "The energy of the saddle less that of the reactants apart. It's negative where the saddle lies below the gas's level.", "eV": {"r²SCAN+rVV10": 0.75, "HSE06-D3(BJ)": 0.93, "rev-vdW-DF2": 0.76, "RPBE": 1.6}, "agreement": "The slab's 3 methods with dispersion agree on the sign, and span 0.18 eV, or 24% of r²SCAN+rVV10's value. RPBE, without dispersion, has the same sign as r²SCAN+rVV10.", "zero_point_term_to_add_eV": {"r²SCAN+rVV10": 0.01}}, {"quantity": "reverse barrier", "definition": "The energy of the saddle less that of the path's end.", "eV": {"r²SCAN+rVV10": 1.95, "HSE06-D3(BJ)": 2.16, "rev-vdW-DF2": 1.83, "RPBE": 1.95}, "agreement": "The slab's 3 methods with dispersion span 0.33 eV, or 17% of r²SCAN+rVV10's value.", "zero_point_term_to_add_eV": {"r²SCAN+rVV10": -0.05}}, {"quantity": "adsorption energy", "definition": "The energy of the path's start less that of the reactants apart. It's negative where the gas binds, before it reacts. Only places near the reacting sites were searched.", "eV": {"r²SCAN+rVV10": -0.81, "HSE06-D3(BJ)": -0.82, "rev-vdW-DF2": -0.71, "RPBE": -0.02}, "agreement": "The slab's 3 methods with dispersion agree on the sign, and span 0.11 eV, or 14% of r²SCAN+rVV10's value.", "zero_point_term_to_add_eV": {"r²SCAN+rVV10": 0.04}}, {"quantity": "reaction energy", "definition": "The energy of the path's end less that of the reactants apart. It's negative where the step releases energy. The product is the minimum in which this path ends, and may not be the lowest.", "eV": {"r²SCAN+rVV10": -1.2, "HSE06-D3(BJ)": -1.23, "rev-vdW-DF2": -1.07, "RPBE": -0.35}, "agreement": "The slab's 3 methods with dispersion agree on the sign, and span 0.16 eV, or 13% of r²SCAN+rVV10's value. RPBE, without dispersion, has the same sign as r²SCAN+rVV10.", "zero_point_term_to_add_eV": {"r²SCAN+rVV10": 0.06}}, {"quantity": "reaction energy to the lowest product found", "definition": "The energy of the same bond's splitting, to the lowest product of a separate search over sites and conformers, which a learned potential proposed and DFT relaxed. No path to that product was calculated. This case's series take this value. In it C151 is bonded to H154, H152, H153 and O141; Cl155 is bonded to Al131.", "eV": {"r²SCAN+rVV10": -1.35, "HSE06-D3(BJ)": -1.36, "rev-vdW-DF2": -1.2, "RPBE": -0.39}, "agreement": "The slab's 3 methods with dispersion agree on the sign, and span 0.16 eV, or 12% of r²SCAN+rVV10's value. RPBE, without dispersion, has the same sign as r²SCAN+rVV10."}], "rate_constants": {"about": "log₁₀ of rates in s⁻¹ over one saddle at one site, by harmonic transition-state theory. Each takes its method's energies, and r²SCAN+rVV10's quantum vibrations of the atoms that the zero-point terms cover, with those under 50 cm⁻¹ raised to that. The spread is that of the methods with dispersion. It isn't the whole error, since tunnelling, other paths, anharmonic motion and the other atoms' entropy are left out. None is given where a barrier is too low for the theory, or from a molecule that the method binds by under 3kT. They haven't been checked against measurements, and aren't rates of growth or etching.", "tables": [{"of": "From the gas over the saddle. It's for a free site and an ideal gas at 1 Torr, and holds while adsorbed molecules mostly desorb again. None is given where they would mostly fill the site.", "rates": [{"celsius": 250, "log10_per_second": {"r²SCAN+rVV10": -6.0, "HSE06-D3(BJ)": -7.7, "rev-vdW-DF2": -6.1, "RPBE": -14.1}, "spread_in_decades": 1.7}, {"celsius": 600, "log10_per_second": {"r²SCAN+rVV10": -2.7, "HSE06-D3(BJ)": -3.7, "rev-vdW-DF2": -2.7, "RPBE": -7.5}, "spread_in_decades": 1.0}]}, {"of": "From the path's start over the saddle. The molecule can desorb instead, so this doesn't rank gases by how readily they react.", "rates": [{"celsius": 25, "log10_per_second": {"r²SCAN+rVV10": -13.8, "HSE06-D3(BJ)": -17.0, "rev-vdW-DF2": -12.2, "RPBE": null}, "spread_in_decades": 4.8}, {"celsius": 250, "log10_per_second": {"r²SCAN+rVV10": -2.5, "HSE06-D3(BJ)": -4.3, "rev-vdW-DF2": -1.6, "RPBE": null}, "spread_in_decades": 2.7}, {"celsius": 600, "log10_per_second": {"r²SCAN+rVV10": 3.5, "HSE06-D3(BJ)": 2.4, "rev-vdW-DF2": 4.1, "RPBE": null}, "spread_in_decades": 1.7}]}, {"of": "Backwards from the path's end over the saddle.", "rates": [{"celsius": 25, "log10_per_second": {"r²SCAN+rVV10": -19.8, "HSE06-D3(BJ)": -23.3, "rev-vdW-DF2": -17.7, "RPBE": -19.7}, "spread_in_decades": 5.6}, {"celsius": 250, "log10_per_second": {"r²SCAN+rVV10": -5.8, "HSE06-D3(BJ)": -7.9, "rev-vdW-DF2": -4.7, "RPBE": -5.8}, "spread_in_decades": 3.2}, {"celsius": 600, "log10_per_second": {"r²SCAN+rVV10": 1.6, "HSE06-D3(BJ)": 0.4, "rev-vdW-DF2": 2.3, "RPBE": 1.7}, "spread_in_decades": 1.9}]}]}, "states": {"about": "All of these are r²SCAN+rVV10's, unless a key names another method. An atom's number is its place in the cell, and a bonded neighbour is any atom within about 1.3 times the sum of the covalent radii, which at a saddle can be a mere contact. Energies count from the surface before the step, with any arriving gas far away. An imaginary wavenumber is from DFT's curvature along a direction that the optimiser's model gave, so its size is roughly a lower limit. Stiff vibrations are the harmonic ones above 1300 cm⁻¹, of the atoms around the reacting bonds alone. A slab's gap and edges are those of the whole thin slab at its k-points, surface states and underside included, so they aren't the material's own. Where a molecule has no bound empty level, its LUMO is a state of its box. The dipole is the whole cell's, and is positive where its positive end is on top. Bader's charges are from VASP's smooth valence density, in basins that critic2 found, and in tests lay up to 0.23 e from those of our DFT code (about 6% of Si's, and 10% of H's). ", "in_order": [{"state": "the surface before the step", "is": "a minimum", "bonded_neighbours_Å": {"Al131": "O141 1.77, O146 1.83, O101 1.87, O121 1.89, O126 1.98", "O147": "Al136 1.77, Al132 1.83, Al117 1.93"}, "bader_charges_e": {"Al131": 2.5, "O147": -1.65}, "gap_eV": {"r²SCAN+rVV10": 4.76, "HSE06-D3(BJ)": 5.74}, "band_edges_from_the_vacuum_eV": {"r²SCAN+rVV10": {"highest_filled": -6.57, "lowest_empty": -1.81}, "HSE06-D3(BJ)": {"highest_filled": -7.38, "lowest_empty": -1.64}}, "dipole_e_Å": -0.01}, {"state": "the arriving gas", "is": "a molecule of CH₃Cl", "lengths_Å": {"Cl155–C151": 1.78}, "stiff_vibrations_per_cm": [1367, 1470, 1471, 3061, 3165, 3166], "bonded_neighbours_Å": {"C151": "H152 1.09, H153 1.09, H154 1.09, Cl155 1.78", "Cl155": "C151 1.78"}, "bader_charges_e": {"C151": 0.17, "Cl155": -0.28}, "homo_lumo_gap_eV": {"r²SCAN+rVV10": 7.01, "HSE06-D3(BJ)": 7.53}}, {"state": "the path's start", "is": "a minimum", "energy_eV": -0.81, "lengths_Å": {"Cl155–C151": 1.8, "Al131–Cl155": 2.46, "O147–C151": 3.32}, "stiff_vibrations_per_cm": [1358, 1469, 1499, 2994, 3115, 3162], "bonded_neighbours_Å": {"Al131": "O141 1.79, O146 1.84, O121 1.93, O101 1.95, O126 2.01, Cl155 2.46", "O147": "Al136 1.78, Al132 1.84, Al117 1.95", "C151": "H153 1.09, H154 1.09, H152 1.09, Cl155 1.80", "Cl155": "C151 1.80, Al131 2.46"}, "bader_charges_e": {"Al131": 2.5, "O147": -1.64, "C151": 0.01, "Cl155": -0.33, "sum over the atoms from the gas": -0.01}, "gap_eV": {"r²SCAN+rVV10": 4.76, "HSE06-D3(BJ)": 5.74}, "dipole_e_Å": 0.32}, {"state": "the saddle", "is": "a saddle", "energy_eV": 0.75, "lengths_Å": {"Cl155–C151": 2.36, "Al131–Cl155": 2.35, "O147–C151": 2.12}, "imaginary_wavenumber_per_cm": 504, "stiff_vibrations_per_cm": [1374, 1397, 3117, 3329, 3443], "bonded_neighbours_Å": {"Al131": "O141 1.81, O146 1.82, O121 2.00, O126 2.01, O101 2.08, Cl155 2.35", "O147": "Al136 1.82, Al132 1.87, Al117 2.10", "C151": "H152 1.06, H153 1.07, H154 1.09", "Cl155": "Al131 2.35"}, "bader_charges_e": {"Al131": 2.5, "O147": -1.5, "C151": -0.01, "Cl155": -0.62, "sum over the atoms from the gas": -0.19}, "gap_eV": {"r²SCAN+rVV10": 3.58, "HSE06-D3(BJ)": 4.76}, "dipole_e_Å": -0.03}, {"state": "the path's end", "is": "a minimum", "energy_eV": -1.2, "lengths_Å": {"Cl155–C151": 3.4, "Al131–Cl155": 2.18, "O147–C151": 1.45}, "stiff_vibrations_per_cm": [1459, 1470, 1492, 2997, 3070, 3134], "bonded_neighbours_Å": {"Al131": "O141 1.82, O146 1.83, O121 2.03, O126 2.09, O101 2.25, Cl155 2.18", "O147": "C151 1.45, Al136 1.88, Al132 1.98, Al117 2.23", "C151": "H153 1.09, H154 1.09, H152 1.10, O147 1.45", "Cl155": "Al131 2.18"}, "bader_charges_e": {"Al131": 2.49, "O147": -1.44, "C151": 0.39, "Cl155": -0.83, "sum over the atoms from the gas": -0.26}, "gap_eV": {"r²SCAN+rVV10": 4.44, "HSE06-D3(BJ)": 5.31}, "dipole_e_Å": -0.28, "other_bonds_since_the_reactants": "O101–Al131 parted"}]}, "structures": {"about": "Positions in Å of the reacting groups and the atoms that hold them, with the vacuum along +z. The minima and saddles are r²SCAN+rVV10's. The slab is periodic in its plane, so two bonded atoms may be printed a cell apart.", "the path's start": "O101 2.39 0.93 12.88; Al117 4.59 3.49 13.30; O121 4.73 1.79 14.07; O126 3.95 -0.72 14.07; Al131 3.09 0.98 14.70; Al132 5.51 5.51 14.57; Al136 2.43 4.26 14.57; O141 2.19 2.50 14.99; O146 1.71 -0.18 15.00; O147 4.16 4.34 15.00; C151 4.95 2.08 17.31; H152 4.69 2.87 16.60; H153 4.81 2.42 18.33; H154 5.96 1.68 17.16; Cl155 3.80 0.73 17.04", "the saddle": "O101 2.39 0.92 12.89; Al117 4.60 3.47 13.27; O121 4.72 1.80 14.07; O126 3.95 -0.72 14.09; Al131 3.10 0.94 14.85; Al132 5.52 5.53 14.58; Al136 2.39 4.27 14.54; O141 2.19 2.50 14.98; O146 1.68 -0.19 15.00; O147 4.12 4.40 15.09; C151 4.30 3.06 16.71; H152 4.79 2.57 15.91; H153 3.23 3.10 16.75; H154 4.89 3.48 17.52; Cl155 3.85 0.76 17.07", "the path's end": "O101 2.38 0.92 12.87; Al117 4.61 3.43 13.23; O121 4.73 1.83 14.10; O126 3.95 -0.73 14.08; Al131 3.12 0.96 14.99; Al132 5.57 5.57 14.52; Al136 2.33 4.26 14.53; O141 2.19 2.52 15.00; O146 1.68 -0.16 14.99; O147 4.09 4.42 15.16; C151 4.35 4.02 16.54; H152 5.33 3.54 16.61; H153 3.60 3.30 16.87; H154 4.33 4.92 17.16; Cl155 3.93 0.68 16.99"}, "run_times": ["search for the step's paths with the learned potential PET-MAD and D3(BJ) (155 atoms): 1,404 s on 16 vCPUs (AMD EPYC).", "starts for a second search with the learned potential PET-MAD and D3(BJ) (155 atoms): 398 s on 8 vCPUs (AMD EPYC).", "searches for saddles and their ends with a learned potential, and not DFT (155 atoms): 40 s on one shared H100.", "r²SCAN+rVV10 relaxation in VASP, with the learned potential PET-MAD choosing the steps, 8 runs (150 to 155 atoms): 250 to 504 s each on 32 vCPUs (AMD EPYC, Intel Xeon).", "r²SCAN+rVV10 single point in VASP, after a rough start in RPBE, 11 runs (150 to 155 atoms): 229 to 716 s each on 32 vCPUs (AMD EPYC, Intel Xeon).", "r²SCAN+rVV10 relaxation of a molecule in VASP, with the learned potential PET-MAD choosing the steps (5 atoms): 103 s on 8 vCPUs (AMD EPYC).", "r²SCAN+rVV10 single point of a molecule in VASP, after a rough start in RPBE (5 atoms): 135 s on 8 vCPUs (AMD EPYC).", "r²SCAN+rVV10 search for saddles and their ends in VASP, with the learned potential PET-MAD choosing the steps (155 atoms): 5,189 s on 32 vCPUs (AMD EPYC).", "rev-vdW-DF2 single point in VASP, after a rough start in RPBE, 5 runs (150 to 155 atoms): 195 to 406 s each on 16 vCPUs (AMD EPYC, Intel Xeon).", "RPBE single point in VASP, after a rough start in RPBE, 5 runs (150 to 155 atoms): 177 to 464 s each on 16 vCPUs (AMD EPYC, Intel Xeon).", "HSE06-D3(BJ) single point in VASP, after a rough start in RPBE, 5 runs (150 to 155 atoms): 417 to 1,104 s each on 32 vCPUs (AMD EPYC, Intel Xeon).", "rev-vdW-DF2 single point of a molecule in VASP, after a rough start in RPBE (5 atoms): 41 s on 8 vCPUs (AMD EPYC).", "RPBE single point of a molecule in VASP, after a rough start in RPBE (5 atoms): 19 s on 8 vCPUs (AMD EPYC).", "HSE06-D3(BJ) single point of a molecule in VASP, after a rough start in RPBE (5 atoms): 31 s on 8 vCPUs (AMD EPYC).", "r²SCAN+rVV10 force constants by finite differences in VASP, 4 runs (150 to 155 atoms): 4,494 to 10,178 s each on 32 vCPUs (AMD EPYC, Intel Xeon).", "r²SCAN+rVV10 force constants by finite differences in VASP (5 atoms): 600 s on 8 vCPUs (AMD EPYC)."]}